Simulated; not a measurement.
{"formula": "Y2MgCrO6", "space_group": "P-1", "property": "effective masses", "method": {"name": "r²SCAN+U without spin–orbit coupling or phonons, as the bare bands' conductivity masses, averaged over each edge's carriers at 300 K", "program": "The DFT code and BoltzTraP2 26.3.1"}, "notes": ["A carrier's mass is the harmonic mean over directions.", "The distance to the next band is the least at one k-point, among the states within 0.1 eV of the edge.", "The moments are held in their order, which a real crystal may have lost at 300 K. Another order, even of nearly the same energy, can halve or double a heavy mass.", "Values are capped at 50 mₑ. A heavier mass is only rough, and the interpolation's noise can make it far too light.", "These masses can depend strongly on the U, and with the same U two codes differed by a quarter in one of our tests. Real carriers in such a crystal may hop as small polarons, which are left out.", "The remaining notes are on the crystal's structure and ground state.", "r²SCAN+U can choose the wrong magnetic order, or give one to a crystal that really has none."], "caution": "Some of these results are doubtful; see the notes after them.", "values": {"electron_mass_mₑ": 3.8, "electron_masses_by_direction_mₑ": {"at 3° from a": 1.6, "at 9° from the normal to the ac plane": 7.7, "at 11° from the normal to the ab plane": 42}, "electron_density_of_states_mass_mₑ": 5.4, "effective_density_of_conduction_states_at_300_K_per_cm3": 3.2e+20, "distance_to_the_next_conduction_band_of_its_spin_eV": 1.47, "hole_mass_mₑ": 6.6, "hole_masses_by_direction_mₑ": {"at 13° from [110]": 4.0, "at 14° from [101]": 5.2, "along [011]": "over 50"}, "hole_density_of_states_mass_mₑ": 9.9, "effective_density_of_valence_states_at_300_K_per_cm3": 7.8e+20, "distance_to_the_next_valence_band_of_its_spin_eV": 0.02}, "structure": {"cell": {"a": 5.314, "b": 5.381, "c": 5.362, "alpha": 91.33, "beta": 119.1, "gamma": 119.15}, "sites": [["Y", "2i", 0.4977, 0.7252, 0.2472], ["Mg", "1a", 0, 0, 0], ["Cr", "1g", 0, 0.5, 0.5], ["O", "2i", 0.1204, 0.3187, 0.8103], ["O", "2i", 0.1299, 0.3216, 0.3238], ["O", "2i", 0.4727, 0.8461, 0.7417]], "relaxed_in": "r²SCAN+U (U = 1 eV on Cr)", "starting_structure": "a calculated one from the Alexandria database"}, "ground_state": {"method": "r²SCAN+U", "program": "dft", "energy_above_hull_meV_per_atom": 54, "magnetic_order": "antiferromagnetic", "kind_of_order_is_decided_in_this_method": false}, "notes_on_the_results": {"notes": ["Holes: 3.97 mₑ at 13° from [110], 5.18 at 14° from [101] and 94 along [011], with a harmonic mean of 6.59. Their density-of-states mass, with all bands and valleys, is 9.87 mₑ. At the edge's own wavevector, the next band of its spin lies 0.38 eV lower. Among the states within 0.1 eV of the edge, that vertical distance falls to about 0.02 eV.", "The gap of these bands, 0.91 eV, is well under HSE06's, 2.60, but HSE06 can overstate the gaps of such compounds, so either may be the nearer.", "The magnetic cell is twice as large as the crystal's primitive cell. That folds the bands, so the next band can be the same one, brought from another wavevector.", "The remaining notes are on the crystal's structure and ground state.", "Another structure of this formula, one from our own calculations in space group P2_1/c, lies 51 meV per atom below the crystal.", "The magnetic order is undecided, since the lowest states are too close to rank with confidence.", "The gap depends on the order: in r²SCAN+U and on the same k-points, another state, with a net moment of 2.0 μB per formula unit, has a gap that is 0.29 eV narrower.", "In our tests on oxides of tetravalent or pentavalent Cr, so narrow a gap in r²SCAN with a U was typically a quarter of HSE06's. So it may be several times too narrow, though the only one that we could set against measurement was too wide."], "on_the_method": {"known_error": "We have no test on magnets or on bands as narrow as its electrons' and holes', whose masses depend strongly on the functional and the U, and whose real carriers often hop as small polarons."}}, "run_times": {"this_property": ["r²SCAN+U single point with band energies, 5 runs (20 atoms, 196 k-points, spin-polarised): from 23 s (bands at 27 k-points) to 45 s (bands at 320 k-points) on 16 vCPUs (AMD EPYC), summing to 3.2 min.", "BoltzTraP2, band interpolation and Boltzmann transport (20 atoms, 6 bands, 424 irreducible k-points): 10 s on 4 vCPUs (AMD EPYC).", "Together these used 52 vCPU-minutes."]}}